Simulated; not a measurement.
{"formula": "Sr2Au4In3", "space_group": "Cmce", "property": "electric field gradients and quadrupole couplings", "method": {"name": "r²SCAN", "program": "dft", "known_error": "These runs use's own PAW data, which differ from the ground state's."}, "notes": ["The gradients are for atoms at rest. Vzz is the tensor's principal value of largest size. A coupling is the size of eQVzz/h, for the isotope's tabulated quadrupole moment Q (Stone, IAEA, INDC(NDS)-0833, 2021). A site's number counts its element's sites in the structure's order.", "Spin–orbit coupling is left out, which can move the gradients at and beside Au and In. In our tests it moved some heavy elements' by next to nothing, and Bi's in Bi₂Se₃ by over half.", "At Sr, In1 and In2, a coarser mesh of k-points may change the gradient by up to a quarter, or by 0.04 × 10²¹ V/m² where it is small."], "caution": "Some of these results are doubtful; see the notes after them.", "values": {"sites": {"Sr": {"Vzz_1e21_V_per_m2": 1.29, "asymmetry": 0.07, "isotope": "87Sr", "quadrupole_coupling_size_MHz": 9.54, "highest_NQR_line_MHz": 1.59}, "Au1": {"Vzz_1e21_V_per_m2": 14.6, "asymmetry": 0.42, "Vzz_axis": "at 88° to its shortest bond (to In)", "isotope": "197Au", "quadrupole_coupling_size_MHz": 194, "highest_NQR_line_MHz": 99.5}, "Au2": {"Vzz_1e21_V_per_m2": -5.11, "asymmetry": 0.95, "Vzz_axis": "at 46° to its shortest bond (to In)", "isotope": "197Au", "quadrupole_coupling_size_MHz": 67.6, "highest_NQR_line_MHz": 38.5}, "In1": {"Vzz_1e21_V_per_m2": 7.97, "asymmetry": 0.1, "isotope": "115In", "quadrupole_coupling_size_MHz": 149, "highest_NQR_line_MHz": 24.8}, "In2": {"Vzz_1e21_V_per_m2": 4.82, "asymmetry": 0.13, "isotope": "115In", "quadrupole_coupling_size_MHz": 90.0, "highest_NQR_line_MHz": 15.0}}}, "structure": {"cell": {"a": 6.362, "b": 16.652, "c": 8.221}, "sites": [["Sr", "8f", 0, 0.1082, 0.4122], ["Au", "8e", 0.25, 0.4472, 0.25], ["Au", "8f", 0, 0.1813, 0.0368], ["In", "4a", 0, 0, 0], ["In", "8e", 0.25, 0.2784, 0.25]], "relaxed_in": "r²SCAN", "starting_structure": "a calculated one from the Alexandria database"}, "ground_state": {"method": "r²SCAN", "program": "dft", "energy_above_hull_meV_per_atom": 53, "magnetic_order": "none"}, "notes_on_the_results": {"notes": ["At Au2, a coarser mesh of k-points changes the gradient by 12%.", "By Löwdin's projections in the DFT code, Au1's d orbitals hold 9.69 electrons, and dxy + dx²−y² − (dxz + dyz)/2 − dz² is −0.03, with z along the axis of Vzz; Au2's d orbitals hold 9.65 electrons, and dxy + dx²−y² − (dxz + dyz)/2 − dz² is +0.04, with z along the axis of Vzz. These counts move charge from anions to cations, so they compare only between sites with like neighbours, and to about 0.03 electron. A positive imbalance makes Vzz more positive, but uneven p orbitals, which aren't counted, often outweigh it.", "The gradient at Au1 and Au2 is less sure than the known error says. Those of linear gold(I) were 11 to 38% too small, and those of square-planar gold(III) up to 1.9 mm/s off, most of all where the measured one is near zero.", "Where the asymmetry is near 1, Vzz's sign and axis say little."]}, "run_times": {"this_property": ["r²SCAN single point with electric field gradients (18 atoms, 480 k-points): 3.1 min on 4 vCPUs (Intel Xeon).", "r²SCAN single point with electric field gradients on a coarser k-mesh as a check (18 atoms, 216 k-points): 54 s on 4 vCPUs (Intel Xeon).", "r²SCAN single point (18 atoms, 216 k-points): 46 s on 16 vCPUs (Intel Xeon).", "Together these used 28 vCPU-minutes."]}}